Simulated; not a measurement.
{"formula": "Rb3In(IO3)6", "space_group": "P-1", "property": "relaxed structure and formation energy", "method": {"name": "r²SCAN", "program": "our DFT code", "known_error": "On oxides and halides in our tests, it missed measured formation enthalpies by 0.07 eV per atom and volumes by 1% on average. Its competing phases and elements may have used any of our builds. Put on one zero, their energies agreed within 0.13 meV per atom in nine of ten, but about one magnetic run in fifty ended in another state."}, "notes": ["A learned potential took the relaxation's first steps, and DFT finished it. No distortion of lower symmetry was looked for, except any that an order of spins or orbitals brings, so the crystal may be unstable against one.", "The values with spin–orbit coupling rest on a further run, with no atom moved. All the others leave it out. In our tests on six compounds, our DFT code and VASP differed by 0.01 eV per atom on average in the coupling's effect on the formation energy.", "The hull is built from a list of measured and predicted phases of these elements, in the same method. Most of those were relaxed by a learned potential and then loosely by DFT, which in a few left the potential's cell as it was.", "A label such as Rb1 counts that element's sites, in the structure's order.", "The formation energy is relative to bcc Rb, tetragonal In, solid I₂ and O₂ molecules.", "Our list of phases has no other structure of this formula, so none was compared.", "The gap in r²SCAN is typically 20 to 30% too narrow, by our tests."], "structure": {"cell": {"a": 7.091, "b": 7.096, "c": 10.756, "alpha": 88.06, "beta": 71.72, "gamma": 72.76}, "sites": [["Rb", "1a", 0, 0, 0], ["Rb", "2i", 0.1657, 0.0216, 0.6031], ["In", "1e", 0.5, 0.5, 0], ["I", "2i", 0.032, 0.5247, 0.8105], ["I", "2i", 0.4102, 0.4499, 0.3633], ["I", "2i", 0.4413, 0.9627, 0.1901], ["O", "2i", 0.0408, 0.5515, 0.3214], ["O", "2i", 0.0758, 0.2093, 0.1847], ["O", "2i", 0.1686, 0.5401, 0.0504], ["O", "2i", 0.2923, 0.1505, 0.8134], ["O", "2i", 0.3048, 0.8471, 0.3265], ["O", "2i", 0.3389, 0.5668, 0.6151], ["O", "2i", 0.4062, 0.2007, 0.3987], ["O", "2i", 0.4283, 0.8163, 0.0548], ["O", "2i", 0.4732, 0.6026, 0.8157]], "relaxed_in": "r²SCAN", "before_relaxation": {"source": "a calculated one from the Materials Project", "space_group": "P-1", "cell": {"a": 7.217, "b": 7.227, "c": 10.949, "alpha": 87.87, "beta": 71.75, "gamma": 72.64}, "sites": [["Rb", "1a", 0, 0, 0], ["Rb", "2i", 0.1682, 0.0234, 0.6011], ["In", "1e", 0.5, 0.5, 0], ["I", "2i", 0.0255, 0.528, 0.811], ["I", "2i", 0.414, 0.4474, 0.3602], ["I", "2i", 0.4445, 0.9557, 0.1895], ["O", "2i", 0.043, 0.5502, 0.3208], ["O", "2i", 0.0828, 0.2078, 0.1843], ["O", "2i", 0.1705, 0.5399, 0.0504], ["O", "2i", 0.2904, 0.1559, 0.8137], ["O", "2i", 0.3073, 0.8434, 0.3262], ["O", "2i", 0.3376, 0.5702, 0.6177], ["O", "2i", 0.4078, 0.2007, 0.3963], ["O", "2i", 0.4303, 0.8127, 0.0549], ["O", "2i", 0.4726, 0.6049, 0.8174]]}}, "values": {"formation_energy_eV_per_atom": -0.831, "energy_above_hull_meV_per_atom": 0, "cohesive_energy_eV_per_atom": 3.09, "band_gap_eV": 3.38, "gap_is_direct": false, "least_direct_gap_eV": 3.54, "density_g_per_cm3": 4.82, "volume_Å3_per_atom": 17.49, "magnetic_order": "none", "formation_energy_with_spin_orbit_eV_per_atom": -0.817, "band_gap_with_spin_orbit_eV": 3.34, "least_direct_gap_with_spin_orbit_eV": 3.5, "dimensions_of_bonding": 3, "is_polar": false, "nearest_neighbours_Å": {"I–O": 1.8, "In–O": 2.13, "Rb–O": 2.79}, "neighbours": {"Rb1 and Rb2": "8 O at 2.79 to 3.22 Å [more O from 3.71 Å]", "In": "6 O (2 at 2.13, 2 at 2.17 and 2 at 2.21 Å) [InO₆ octahedron, angles 84 to 96°]", "I1, I2 and I3": "3 O at 1.80 to 1.87 Å [IO₃ trigonal pyramid]", "O1 and O6": "1 I at 1.80 to 1.83 Å and 1 Rb at 2.96 to 3.11 Å", "O2": "1 I at 1.81 Å and 2 Rb at 2.79 and 3.13 Å", "O3 and O8": "1 I at 1.86 to 1.87 Å, 1 In at 2.17 to 2.21 Å (I–O–In 135 to 136°) and 1 Rb at 3.16 to 3.22 Å", "O4, O5 and O7": "1 I at 1.80 to 1.81 Å and 2 Rb at 2.83 to 3.03 Å", "O9": "1 I at 1.84 Å and 1 In at 2.13 Å (I–O–In 144°)"}, "shortest_distances_of_other_pairs_Å": {"Rb–Rb": 3.78}, "lowest_mixture_of_other_formulas": [{"formula": "RbIO3", "space_group": "R3m", "share_of_atoms": 0.536, "formation_energy_eV_per_atom": -1.006, "structure_is_from": "the Materials Project"}, {"formula": "In(IO3)3", "space_group": "R-3", "share_of_atoms": 0.464, "formation_energy_eV_per_atom": -0.598, "structure_is_from": "the Materials Project"}], "energy_above_that_mixture_meV_per_atom": -14}, "notes_on_the_results": {"notes": ["Through its 6 O, In shares corners with 6 I. Through its 3 O, each I shares a corner with 1 In. That count leaves out Rb.", "The relaxed crystal is itself among the listed phases, one from the Materials Project, and the Materials Project or the COD lists a sample in its space group.", "No moments survive from a start with parallel spins.", "The band gap is indirect, from the zone-boundary point k = (0, 0, 0.5) to a point near k = (0.59, 0.4, 0.33). The least direct gap lies at the zone-boundary point k = (0, 0, 0.5). Here k is in the reciprocal axes of the conventional cell."]}, "run_times": {"relaxation_and_ground_state": ["The learned potential PET-MAD, first guess at the structure, which DFT may not use (28 atoms): 14 s on 4 vCPUs (AMD EPYC).", "Our DFT code, r²SCAN single point, 2 runs (28 atoms): 16 s (24 k-points, spin-polarised) and 16 s (90 k-points) on 16 vCPUs (AMD EPYC).", "Our DFT code, r²SCAN single point (28 atoms, 18 k-points): 18 s on 4 vCPUs (AMD EPYC).", "Our DFT code, r²SCAN relaxation (28 atoms, 24 k-points, 6 steps): 11 s on 16 vCPUs (AMD EPYC).", "Our DFT code, r²SCAN single point with band energies, 3 runs (28 atoms, 24 k-points): from 14 s (bands at 15 k-points) to 31 s (bands at 92 k-points) on 16 vCPUs (AMD EPYC), summing to 68 s.", "Our DFT code, r²SCAN+SOC single point with band energies (28 atoms, 18 k-points, bands at 14 k-points): 29 s on 16 vCPUs (AMD EPYC).", "Together these used 39 vCPU-minutes."]}}